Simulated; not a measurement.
{"material": "ZrO2 with Sn on 3.12% of the cation sites and uncompensated vacancies on 1.56% of the O sites, stress-free", "series": ["ZrO2 with 1 Sn on cation sites and n uncompensated anion vacancies, in a cell of 32 formula units, stress-free: the number n changes", "ZrO2 with 1 X on cation sites and 1 uncompensated anion vacancy, in a cell of 32 formula units, stress-free: the element X changes", "ZrO2 with n Sn on cation sites and 1 uncompensated anion vacancy, in a cell of 32 formula units, stress-free: the number n changes"], "method": "Plane-wave PAW DFT in our DFT code, with static nuclei, in a neutral periodic cell of 32 formula units, Zr31SnO63. Structures were searched with the learned potential PET-MAD, which also proposed the steps, and relaxed on r²SCAN+rVV10's forces at the k-point (¼, ¼, ¼). Values in r²SCAN, PBEsol and LDA are each relaxed again in that functional, on its own lattice, and HSE06's are single points on the r²SCAN+rVV10 structures. Energies, gaps and charges are taken on four k-points that include Γ, after a search for lower electronic states, which also tries spin in the main method, and in the others if the gap is narrow. A gap is between the last filled and the first empty level there, a defect's included. The smooth cutoff is centred at 570 eV, or 510 eV in HSE06. The cell's edges are free and its angles held, but for the monoclinic phase's own. The polar phase's long axis is a, its polar and spacer layers alternate along b, and its polar axis is c. Space groups are those of the pure oxides. Each phase was tested for a plateau by relaxing its atoms further, towards 0.001 eV/Å, and then its cell if they moved, and any fall of over 0.5 meV per formula unit was kept. The cations are in one fixed quasi-random arrangement. Coordinations are Hoppe's effective ones, with their weighted bond lengths. Uncompensated vacancies were put in one at a time, and r²SCAN+rVV10 tried each on every distinct site of each stress-free phase. The search for the tetragonal phase leans against forms in which Hf and Zr lose their eighth bond, and of two searches for a sevenfold phase, one that keeps it whole is preferred to one that half collapses. Two cells' levels are lined up by the mean electrostatic potential at their O atoms. There is no vibrational, surface or interface energy.", "known_errors": ["The checks against measurements give mean differences, for r²SCAN+rVV10 unless another method is named. Our marks were set beforehand. A value's is in brackets, and changes between compositions or stresses have to be within 50% of their size, with 80% going the right way.", "The polar phase's lattice constants, against measured ones of HfO2 with Ce, Y or Zr and of ZrO2: 0.6% off on 16 values (mark 1%). This met our marks.", "The HSE06 gap, against a film of Hf0.5Zr0.5O2: 6% too high on 1 value (mark 10%). This met our marks.", "The tetragonal phase's energy over the monoclinic's at 0 K, against the heats of that change in hot HfO2 and ZrO2: 28% too high on 2 values (mark 30%); the change is 98% off. This missed our marks.", "Whether the dopants with which one lab found a high remanent polarisation (Y, La, Sr, Ba, Nd, Sm and Er) favour polar over monoclinic HfO2, at 6.25%, more than those with a low one (Al, Ga, In, Mg, Co and Ni): 42 of 42 pairs go the right way. This met our marks. The order within either group wasn't tested.", "Which way HfO2's phases move with more Y, Sr, Ba, Mg or Ce, against experiment: 5 of 6 go the right way. This met our marks. The wrong one is Mg's.", "Other dopants weren't checked, nor the effects of vacancies or strain.", "VASP's r²SCAN+rVV10 differs by 6% on 23 energies (of 36 meV per formula unit on average).", "In undoped crystals, on 33 energies (of 47 meV per formula unit on average), the differences from the RPA are 6% for r²SCAN+rVV10, 33% for r²SCAN, 13% for PBEsol, 35% for LDA and 50% for HSE06.", "A doped cell's stress-free phases are searched twice, the second time harder. So a lower form may remain.", "Another quasi-random arrangement of the dopants changed 84 energies between phases by 24% on average, and 28 meV per formula unit at most."], "energy_over_the_polar_phase_meV_per_formula_unit": {"monoclinic (P2₁/c)": {"r²SCAN+rVV10": -22.5, "r²SCAN": -36.7, "PBEsol": -39.7, "LDA": -28.0, "HSE06": -46.6, "methods_agree_on_the_sign": "yes"}, "antipolar orthorhombic (Pbca)": {"r²SCAN+rVV10": -8.4, "r²SCAN": -4.3, "PBEsol": -6.6, "LDA": -8.8, "HSE06": -1.3, "methods_agree_on_the_sign": "too close to tell"}, "tetragonal (P4₂/nmc)": {"r²SCAN+rVV10": 17.9, "r²SCAN": 21.6, "PBEsol": 18.3, "LDA": 2.7, "HSE06": 22.5, "methods_agree_on_the_sign": "yes"}}, "lowest_of_these": {"r²SCAN+rVV10": "monoclinic", "r²SCAN": "monoclinic", "PBEsol": "monoclinic", "LDA": "monoclinic", "HSE06": "monoclinic"}, "changes": {"from": "ZrO2 with Sn on 3.12% of the cation sites, stress-free", "the monoclinic (P2₁/c) phase's energy over the polar phase's, in meV per formula unit": {"r²SCAN+rVV10": 9.4, "r²SCAN": 11.3, "PBEsol": 10.3, "LDA": 8.9, "HSE06": 13.1, "methods_agree_on_the_sign": "yes"}, "the antipolar orthorhombic (Pbca) phase's energy over the polar phase's, in meV per formula unit": {"r²SCAN+rVV10": 4.8, "r²SCAN": 4.5, "PBEsol": 3.9, "LDA": 4.1, "HSE06": 4.6, "methods_agree_on_the_sign": "yes"}, "the tetragonal (P4₂/nmc) phase's energy over the polar phase's, in meV per formula unit": {"r²SCAN+rVV10": -8.3, "r²SCAN": -7.8, "PBEsol": -6.6, "LDA": -6.9, "HSE06": -7.7, "methods_agree_on_the_sign": "yes"}, "the polar phase's gap, in eV": {"r²SCAN+rVV10": -1.32, "r²SCAN": -1.32, "PBEsol": -1.07, "LDA": -1.15, "HSE06": -1.75, "methods_agree_on_the_sign": "yes"}, "the polar phase's last filled and first empty levels, in eV": {"HSE06": [1.62, -0.12]}}, "phases": {"polar orthorhombic (Pca2₁)": {"search": "The last vacancy had 59 distinct sites, and r²SCAN+rVV10 refined 6.", "r²SCAN+rVV10": {"a_b_c_A": [5.282, 5.052, 5.092], "volume_per_cation_site_A3": 33.97, "by_element": {"Sn": {"coordination": 5.4, "bond_A": 2.285, "bader_charge_e": 1.47}, "Zr": {"coordination": 6.7, "bond_A": 2.143, "bader_charge_e": 2.69}, "O": {"coordination": 3.4, "bond_A": 2.144, "bader_charge_e": -1.34}}, "mean_anion_shifts_from_fluorite_A": {"tetragonal_along_a": 0.358, "polar_along_c": 0.281, "antipolar_along_c": 0.281}, "rms_shift_from_the_pure_phase_A": 0.07}, "r²SCAN": {"a_b_c_A": [5.298, 5.065, 5.107]}, "PBEsol": {"a_b_c_A": [5.267, 5.043, 5.081]}, "LDA": {"a_b_c_A": [5.223, 5.008, 5.041]}, "gap_eV": {"r²SCAN+rVV10": 2.91, "r²SCAN": 2.92, "PBEsol": 2.53, "LDA": 2.5, "HSE06": 3.58}, "lowest_sites_found": [{"what": "anion vacancy", "bonded_sites": ["Sn", "Zr", "Zr"], "nearest_dopant_A": 2.0}]}, "monoclinic (P2₁/c)": {"search": "The last vacancy had 62 distinct sites, and r²SCAN+rVV10 refined 6.", "r²SCAN+rVV10": {"a_b_c_A": [5.281, 5.111, 5.242], "angles_deg": [90.0, 90.0, 98.8], "volume_per_cation_site_A3": 34.95, "by_element": {"Sn": {"coordination": 5.2, "bond_A": 2.267, "bader_charge_e": 1.49}, "Zr": {"coordination": 6.7, "bond_A": 2.14, "bader_charge_e": 2.68}, "O": {"coordination": 3.4, "bond_A": 2.142, "bader_charge_e": -1.34}}}, "r²SCAN": {"a_b_c_A": [5.324, 5.139, 5.237], "angles_deg": [90.0, 90.0, 99.1]}, "PBEsol": {"a_b_c_A": [5.29, 5.115, 5.223], "angles_deg": [90.0, 90.0, 99.3]}, "LDA": {"a_b_c_A": [5.232, 5.07, 5.193], "angles_deg": [90.0, 90.0, 99.2]}, "gap_eV": {"r²SCAN+rVV10": 2.73, "r²SCAN": 2.7, "PBEsol": 2.32, "LDA": 2.32, "HSE06": 3.42}, "last_filled_and_first_empty_levels'_shifts_from_the_polar_phase_eV": {"HSE06": [0.08, -0.09]}, "lowest_sites_found": [{"what": "anion vacancy", "bonded_sites": ["Sn", "Zr", "Zr"], "nearest_dopant_A": 2.1}]}, "antipolar orthorhombic (Pbca)": {"search": "The last vacancy had 52 distinct sites, and r²SCAN+rVV10 refined 6.", "r²SCAN+rVV10": {"a_b_c_A": [5.268, 5.021, 5.096], "volume_per_cation_site_A3": 33.7, "by_element": {"Sn": {"coordination": 5.9, "bond_A": 2.314, "bader_charge_e": 1.48}, "Zr": {"coordination": 6.8, "bond_A": 2.147, "bader_charge_e": 2.69}, "O": {"coordination": 3.4, "bond_A": 2.147, "bader_charge_e": -1.34}}}, "r²SCAN": {"a_b_c_A": [5.278, 5.036, 5.111]}, "PBEsol": {"a_b_c_A": [5.256, 5.013, 5.085]}, "LDA": {"a_b_c_A": [5.218, 4.976, 5.043]}, "gap_eV": {"r²SCAN+rVV10": 2.82, "r²SCAN": 2.82, "PBEsol": 2.47, "LDA": 2.45, "HSE06": 3.5}, "last_filled_and_first_empty_levels'_shifts_from_the_polar_phase_eV": {"HSE06": [0.04, -0.04]}, "lowest_sites_found": [{"what": "anion vacancy", "bonded_sites": ["Sn", "Zr", "Zr"], "nearest_dopant_A": 2.0}]}, "tetragonal (P4₂/nmc)": {"search": "The last vacancy had 24 distinct sites, and r²SCAN+rVV10 refined 6.", "r²SCAN+rVV10": {"a_b_c_A": [5.207, 5.084, 5.084], "volume_per_cation_site_A3": 33.64, "by_element": {"Sn": {"coordination": 4.0, "bond_A": 2.173, "bader_charge_e": 1.44}, "Zr": {"coordination": 6.6, "bond_A": 2.15, "bader_charge_e": 2.69}, "O": {"coordination": 3.3, "bond_A": 2.151, "bader_charge_e": -1.35}}, "rms_shift_from_the_pure_phase_A": 0.12, "share_of_Hf_and_Zr_with_eight_bonds_of_those_that_vacancies_allow": 1.0}, "r²SCAN": {"a_b_c_A": [5.233, 5.095, 5.095]}, "PBEsol": {"a_b_c_A": [5.183, 5.073, 5.073]}, "LDA": {"a_b_c_A": [5.113, 5.035, 5.035]}, "gap_eV": {"r²SCAN+rVV10": 3.17, "r²SCAN": 3.21, "PBEsol": 2.75, "LDA": 2.65, "HSE06": 3.95}, "last_filled_and_first_empty_levels'_shifts_from_the_polar_phase_eV": {"HSE06": [0.01, 0.37]}, "lowest_sites_found": [{"what": "anion vacancy", "bonded_sites": ["Sn", "Zr", "Zr", "Zr"], "nearest_dopant_A": 2.1}]}, "non-polar orthorhombic (Pbcn)": {"not_found": "The Pbcn phase wasn't found with fewer vacancies, so there was no cell to put these in."}}, "r²SCAN+rVV10_structure_of_the_polar_phase": {"cell_A": [[10.563, 0.0, 0.0], [0.0, 10.105, 0.0], [0.0, 0.0, 10.185]], "fractional_positions": {"Sn": "0.0076 0.9835 0.0011", "Zr": "0.0178 0.0107 0.4979; 0.9862 0.2386 0.2441; 0.9843 0.2419 0.7514; 0.0160 0.5134 0.0010; 0.0159 0.5046 0.4996; 0.9849 0.7392 0.2555; 0.9899 0.7397 0.7389; 0.2349 0.0093 0.2493; 0.2337 0.0108 0.7510; 0.2604 0.2394 0.9987; 0.2665 0.2413 0.4989; 0.2352 0.5087 0.2502; 0.2351 0.5084 0.7505; 0.2687 0.7422 0.0010; 0.2680 0.7437 0.5008; 0.5148 0.0107 0.9997; 0.5171 0.0110 0.4997; 0.4839 0.2421 0.2489; 0.4842 0.2434 0.7495; 0.5129 0.5075 0.9995; 0.5165 0.5088 0.5017; 0.4846 0.7423 0.2521; 0.4856 0.7433 0.7500; 0.7357 0.0121 0.2472; 0.7355 0.0128 0.7478; 0.7636 0.2441 0.9991; 0.7682 0.2423 0.4980; 0.7352 0.5063 0.2524; 0.7371 0.5111 0.7529; 0.7547 0.7426 0.0098; 0.7653 0.7441 0.5018", "O": "0.1320 0.1396 0.1233; 0.1182 0.1464 0.3737; 0.1346 0.1457 0.6238; 0.1135 0.1454 0.8745; 0.0673 0.4105 0.1779; 0.1847 0.4102 0.4305; 0.0676 0.4120 0.6801; 0.1833 0.4128 0.9304; 0.1349 0.6469 0.1264; 0.1164 0.6426 0.3771; 0.1354 0.6453 0.6250; 0.1137 0.6505 0.8758; 0.0680 0.9082 0.1959; 0.1872 0.9126 0.4347; 0.0675 0.9118 0.6813; 0.1944 0.9096 0.9317; 0.3836 0.1061 0.1240; 0.3679 0.1064 0.3748; 0.3851 0.1076 0.6251; 0.3645 0.1083 0.8748; 0.3150 0.3392 0.1811; 0.4348 0.3412 0.4306; 0.3172 0.3425 0.6793; 0.4319 0.3411 0.9301; 0.3851 0.6055 0.1270; 0.3663 0.6071 0.3763; 0.3856 0.6074 0.6260; 0.3653 0.6073 0.8756; 0.3193 0.8407 0.1820; 0.4360 0.8413 0.4314; 0.3179 0.8414 0.6818; 0.4402 0.8397 0.9316; 0.6321 0.1458 0.1241; 0.6177 0.1449 0.3735; 0.6348 0.1477 0.6240; 0.6108 0.1440 0.8750; 0.5669 0.4096 0.1798; 0.6834 0.4098 0.4299; 0.5683 0.4133 0.6833; 0.6838 0.4146 0.9304; 0.6326 0.6429 0.1287; 0.6161 0.6450 0.3779; 0.6372 0.6454 0.6284; 0.6138 0.6455 0.8784; 0.5703 0.9080 0.1775; 0.6859 0.9120 0.4307; 0.5681 0.9113 0.6799; 0.6939 0.9137 0.9317; 0.8812 0.1078 0.1206; 0.8690 0.1052 0.3721; 0.8856 0.1078 0.6217; 0.8533 0.1263 0.8646; 0.8177 0.3408 0.1803; 0.9347 0.3402 0.4257; 0.8177 0.3469 0.6735; 0.9291 0.3544 0.9245; 0.8827 0.6069 0.1265; 0.8647 0.6063 0.3777; 0.8862 0.6063 0.6260; 0.8668 0.6347 0.8781; 0.8183 0.8408 0.1825; 0.9362 0.8377 0.4376; 0.8207 0.8430 0.6848"}}, "run_times": ["one phase's search with PET-MAD, and its r²SCAN+rVV10 relaxations in our DFT code, 10 runs (96 atoms): 79 to 754 s each on 8 vCPUs (AMD EPYC, Intel Xeon).", "r²SCAN+rVV10 single points in our DFT code with a vacancy on each distinct site, and relaxations with steps from PET-MAD, 4 runs (95 atoms): 1,295 to 2,344 s each on 8 vCPUs (AMD EPYC).", "tighter r²SCAN+rVV10 relaxations of the phases in our DFT code, 4 runs (95 atoms): 46 to 166 s each on 8 vCPUs (AMD EPYC, Intel Xeon).", "r²SCAN+rVV10 single points in our DFT code, with a search for lower electronic states and Bader charges (95 atoms): 1,095 s on 8 vCPUs (AMD EPYC).", "the phases, bands and saddle relaxed again in r²SCAN, in our DFT code, with steps from PET-MAD (95 atoms): 1,515 s on 8 vCPUs (Intel Xeon).", "tighter r²SCAN relaxations of the phases in our DFT code (95 atoms): 197 s on 8 vCPUs (Intel Xeon).", "r²SCAN single points in our DFT code, with a search for lower electronic states (95 atoms): 640 s on 8 vCPUs (Intel Xeon).", "the phases, bands and saddle relaxed again in PBEsol, in our DFT code, with steps from PET-MAD (95 atoms): 979 s on 8 vCPUs (Intel Xeon).", "tighter PBEsol relaxations of the phases in our DFT code (95 atoms): 108 s on 8 vCPUs (AMD EPYC).", "PBEsol single points in our DFT code, with a search for lower electronic states (95 atoms): 133 s on 8 vCPUs (AMD EPYC).", "the phases, bands and saddle relaxed again in LDA, in our DFT code, with steps from PET-MAD (95 atoms): 1,381 s on 8 vCPUs (Intel Xeon).", "tighter LDA relaxations of the phases in our DFT code (95 atoms): 125 s on 8 vCPUs (Intel Xeon).", "LDA single points in our DFT code, with a search for lower electronic states (95 atoms): 119 s on 8 vCPUs (Intel Xeon).", "HSE06 single points in our DFT code, with a search for lower electronic states (95 atoms): 54 s on one H100."]}